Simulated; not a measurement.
{"formula": "La4Ge2Bi", "space_group": "I-42d", "property": "a calculation that gave no result", "of": {"calculation": "magnetocrystalline anisotropy", "settings": {"functional": "r2SCAN", "self-consistent": false}}, "method": {"name": "magnetocrystalline anisotropy, for the crystal as relaxed in r²SCAN", "program": "dft"}, "caution": "The crystal's structure or ground state is in some doubt; see the notes after the results.", "structure": {"cell": {"a": 9.619, "c": 9.484}, "sites": [["La", "16e", 0.0669, 0.1738, 0.3195], ["Ge", "8d", 0.3684, 0.25, 0.125], ["Bi", "4a", 0, 0, 0]], "relaxed_in": "r²SCAN", "starting_structure": "a calculated one from the Alexandria database"}, "ground_state": {"method": "r²SCAN", "program": "dft", "energy_above_hull_meV_per_atom": 21, "magnetic_order": "ferromagnetic", "kind_of_order_is_decided_in_this_method": false}, "notes_on_the_results": {"notes": ["The anisotropy is not settled, since the spins' response to spin–orbit coupling could not be solved.", "The remaining notes are on the crystal's structure and ground state.", "The magnetic order is undecided, since the lowest states are too close to rank with confidence. DFT often gives a metal weak moments that the real one lacks, so this one's may not be real."]}, "run_times": {"this_calculation": ["r²SCAN single point with force-theorem magnetic anisotropy, stopped by an error (14 atoms, 5×5×5 k-mesh, spin-polarised): 2.6 min on 16 vCPUs (AMD EPYC)."]}}